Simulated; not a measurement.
{"formula": "YFe2In", "space_group": "Pmma", "property": "Bader charges", "method": {"name": "r²SCAN, with Bader's analysis of the density", "program": "our DFT code", "known_error": "In our tests on over 100 crystals, our DFT code's and VASP's mean charges of an element differed by 0.01 e in the median, and by about 0.3 e at most, in perchlorates, where our DFT code's match a calculation with all the electrons."}, "notes": ["Sites are numbered by element in the order of the structure's list, and are given only where an element's atoms differ by 0.05 e or more.", "A Bader charge is not an oxidation state: in a salt it's usually smaller, and in an alloy it also counts how the atoms share the space.", "Our own script averages the atoms' charges, and gives any maximum of the density on a bond between two like atoms of a non-metal or metalloid to those atoms.", "Electrons between the atoms, as in an electride, count as an atom's unless the density has a maximum there.", "The remaining notes are on the crystal's structure and ground state.", "r²SCAN puts the magnetic metals Cr, Fe and Co too low in energy beside many of their compounds, so one that has been made can seem unstable, most of all where that element is among its competing phases.", "r²SCAN can give a metal moments that are too large, or that the real one lacks, and can choose the wrong order."], "caution": "The crystal's structure or ground state is in some doubt; see the notes after the results.", "structure": {"cell": {"a": 5.081, "b": 4.051, "c": 7.317}, "sites": [["Y", "2e", 0.25, 0, 0.2988], ["Fe", "2b", 0, 0.5, 0], ["Fe", "2e", 0.25, 0, 0.9157], ["In", "2f", 0.25, 0.5, 0.6563]], "relaxed_in": "r²SCAN", "starting_structure": "a calculated one from the Open Quantum Materials Database"}, "values": {"mean_charges_e": {"Y": 1.56, "Fe": -0.37, "In": -0.83}, "charges_of_unlike_sites_e": {"Fe1": -0.31, "Fe2": -0.43}, "mean_basin_volumes_Å3": {"Y": 16.6, "Fe": 15.2, "In": 28.3}}, "ground_state": {"method": "r²SCAN", "program": "our DFT code", "energy_above_hull_meV_per_atom": 82, "magnetic_order": "ferromagnetic", "kind_of_order_is_decided_in_this_method": false}, "notes_on_the_results": {"notes": ["The remaining notes are on the crystal's structure and ground state.", "The magnetic order is undecided, since the lowest states are too close to rank with confidence."]}, "run_times": {"this_property": ["Our DFT code, r²SCAN single point with Bader charges (8 atoms, 560 k-points, spin-polarised): 36 s on 16 vCPUs (AMD EPYC)."]}}